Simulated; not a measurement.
{"formula": "Ag3SbTe4", "space_group": "Pmn2_1", "property": "orbital make-up of the electronic states", "method": {"name": "r²SCAN+rVV10, with Löwdin's projections of the states", "program": "our DFT code", "known_error": "In our tests on 61 crystals, our DFT code and VASP agreed within 0.05 eV on a centre and 1 point on a share nine times in ten, but another choice of orbitals often changes a share by 10 to 60% of itself, and typically moves a centre by 0.1 eV, or by 0.3 for an early metal's d and 0.7 for a metal's p."}, "notes": ["Our DFT code projects the states on free atoms' orbitals, made orthogonal by Löwdin's method, and our own script averages over energy, so counts and shares are approximate.", "A shell's centre is the mean energy of the middle 80% of its filled states, over all its element's atoms, and its marks are the means around their 10% and 90% points. Its count includes its share of the bonds, so a formally empty shell has one too.", "Energies are from the Fermi level, and states are counted down to −12 eV, or −17 for Sb 5s, Sb 5p, Te 5s and Te 5p. A shell may have gaps between its marks, so its centre is a mean and needn't be a level. Weight in a distant band can pull a mark far out, and the centre too.", "Densities of states are of both spins, and are converged to about 5%, except beside narrow peaks and in dips. Those at the Fermi level are averaged over about 0.1 eV, so beside a steep edge they take in its tail.", "The rest of the states lies in shells that aren't named, such as most elements' outer s, or in no orbital, as between the atoms. Most metals' empty p shells aren't projected on, so their neighbours' counts and shares take in part of that weight.", "These states are calculated without spin–orbit coupling, which would split Sb 5p and Te 5p.", "The remaining notes are on the crystal's structure and ground state.", "r²SCAN+rVV10 puts Cu's and Ag's filled d levels too high, so such a compound's gap is typically 0.6 to 1.1 eV too narrow, and can close."], "structure": {"cell": {"a": 8.965, "b": 7.778, "c": 7.442}, "sites": [["Ag", "2a", 0, 0.1513, 0], ["Ag", "4b", 0.2416, 0.3201, 0.47], ["Sb", "2a", 0, 0.8327, 0.4846], ["Te", "2a", 0, 0.1611, 0.6236], ["Te", "2a", 0, 0.814, 0.1122], ["Te", "4b", 0.249, 0.343, 0.1025]], "relaxed_in": "r²SCAN+rVV10", "starting_structure": "a calculated one from the Alexandria database"}, "values": {"filled_shells": {"Ag 4d": {"electrons_per_atom": 9.9, "centre_eV": -4.26, "lower_mark_eV": -5.0, "upper_mark_eV": -2.7}, "Sb 5s": {"electrons_per_atom": 1.6, "centre_eV": -10.7, "lower_mark_eV": -13.0, "upper_mark_eV": -7.4}, "Sb 5p": {"electrons_per_atom": 2.9, "centre_eV": null, "lower_mark_eV": null, "upper_mark_eV": -2.3}, "Te 5s": {"electrons_per_atom": 1.8, "centre_eV": -11.5, "lower_mark_eV": -12.8, "upper_mark_eV": -6.8}, "Te 5p": {"electrons_per_atom": 4.5, "centre_eV": -2.93, "lower_mark_eV": -5.2, "upper_mark_eV": -0.8}}, "states_at_the_fermi_level_per_eV_per_atom": 0.029, "mean_states_per_eV_per_atom_in_ranges_from_the_fermi_level": {"−1.5 to 0 eV": 0.58, "−0.3 to 0 eV": 0.08, "0 to 0.3 eV": 0.17, "0 to 1.5 eV": 0.17}, "shares_at_the_fermi_level_percent": {"Te 5p": 72, "Ag 4d": 11, "Sb 5s": 10, "Te 5s": 1, "Sb 5p": 1, "the rest": 4}, "states_at_the_fermi_level_per_eV_per_atom_of_its_element": {"Ag 4d": 0.009, "Sb 5s": 0.023, "Sb 5p": 0.002, "Te 5s": 0.001, "Te 5p": 0.042}}, "ground_state": {"method": "r²SCAN+rVV10", "program": "our DFT code", "energy_above_hull_meV_per_atom": 83, "magnetic_order": "none"}, "notes_on_the_results": {"notes": ["Part of Sb 5p lies far down, among the s bands, which pull its lower mark down to −11.0 eV, and can pull its centre too, which comes out at −4.85 eV, so neither is given as a value.", "Within 1.5 eV of the Fermi level the density of states, per eV and atom and averaged over about 0.1 eV, is highest (1.01) at −1.30 eV. It stays above half of that from −1.93 to −0.53 eV, which reaches beyond those 1.5 eV. Unaveraged, it is under 0.002, as in a gap or a very light band, from about +0.68 to +1.42 eV.", "The remaining notes are on the crystal's structure and ground state.", "Another structure of this formula, one from Alexandria in space group C2/m, lies 60 meV per atom below the crystal.", "Spin–orbit coupling takes the ground state's density of states at the Fermi level from 0.03 to 0.05 per eV per atom."]}, "run_times": {"this_property": ["Our DFT code, r²SCAN+rVV10 single point with density of states (16 atoms, 4×4×4 k-mesh, 648-point k-mesh for the density of states): 1.9 min on 16 vCPUs (AMD EPYC)."]}}